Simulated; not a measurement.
{"defect": "a regular Al atom, as a place where a carrier may trap itself", "place": "1.7 Å into the amorphous Al₂O₃ from interface 1, amorphous In₃GaZn₂O₈ under amorphous Al₂O₃", "stack": "amorphous Al₂O₃ on amorphous In₃GaZn₂O₈", "series": ["regular sites of one stack as traps, in a stack of amorphous Al₂O₃ on amorphous In₃GaZn₂O₈"], "model": "The clean cell has 270 atoms and is 11.0 × 11.0 Å in the plane. It repeats 15 Å of amorphous In₃GaZn₂O₈ and 12 Å of amorphous Al₂O₃, with no vacuum. The periodic stack has 15 Å of amorphous In₃GaZn₂O₈ and 12 Å of amorphous Al₂O₃, with two abrupt interfaces and no hydrogen. Both glasses were melted and quenched together, with walls to keep their cations from mixing, on the learned potential NEP89, and then annealed on the learned potential PET-MAD, while a restraint kept the layers from polarising along the normal. This one was chosen from 8 that r²SCAN relaxed, by their energies, gaps, built-in fields and odd coordinations. It was quenched as InGaZnO₄, and In then replaced half of the Ga, evenly in depth and on the sites with more neighbours. r²SCAN aged it by keeping whichever of 882 local disturbances lowered it, and relaxed its atoms and its period at a fixed area. The glass rearranged on that replacement, with atoms moving by up to 2.1 Å, so a site may have other neighbours than in the InGaZnO₄ stack. It is one model of many possible local structures.", "method": "Plane-wave PAW DFT in our DFT code, with waves that fade out about a cutoff of 510 eV and end at 561, the one k-point (¼, ¼, ¼) and 0.01 eV of Gaussian smearing. The meta-GGA r²SCAN and the screened hybrid HSE06 each relaxed all the atoms, at a fixed lattice. The learned potential PET-MAD, which knows no charge, relaxed 40 starts near this site and proposed 10 forms. Rough neutral single points, and then the relaxed states' orbitals, suggested which charges could be stable with the Fermi level between about -0.2 and 3.9 eV on HSE06's scale below. No charge past ±4 was tried, nor past ±2 in a cell that differs from the clean one only by an O atom or an added H. r²SCAN relaxed the likeliest forms, and some that were built by rule, with the charge 0 or −1. In each charge that it held, it also relaxed any new form among the lowest two that another learned potential found from those forms and 32 or more distortions. That search had two rounds, whose starts and forms are counted together, repeats included. The second had more and other distortions, and handed up to twice as many forms to r²SCAN. HSE06 relaxed the lowest of them and further starts, with the charge 0 or −1. Each charge's lowest state was then solved again, in every functional, with a free spin and a search for lower electronic states. A charge counts only if it stays at the defect. Its periodic images are removed by this study's own solution of Komsa and Pasquarello's model, with a Gaussian charge and a fitted dipole between layers of calculated permittivity, lined up at the far atoms. As a check, HSE06 relaxed each state again in a cell of twice the area, without that search. A layer's band edges are calculated apart, in the same functional on a k-mesh, and lined up by the potential at its inner atoms. They are the bulk material's, and lack a thin layer's confinement, though a monolayer's are those of the lone sheet. A crystal's have r²SCAN's shift from spin–orbit coupling, which nothing else has, and a glass's lie in the tails of its bands. No energy has vibrations or temperature.", "known_errors": "Against 10 measured levels of dangling bonds at Si and SiC under SiO₂, HSE06 was 0.58 eV off on average (28% of the gap). That failed our check, as it did no better between like cases than predicting no change. On Si its +1/0 levels were on average 0.31 eV too low (28%), and its 0/−1 levels 0.13 eV too high (12%). On SiC those of a C adatom over a second-layer C, which may not be the measured centre, were 2.01 eV too high (62%). Against 46 measured levels of main-group defects in bulk crystals, placed in the middle of such stacks' channels, HSE06 gave a value for 43, and was 0.13 eV off on average (7% of the gap). That missed our marks, but beat predicting no change between like cases. Against 24 measured levels of transition metals placed likewise, HSE06 was 0.18 eV off on average (13% of the gap). That passed our check. Against 9 measured levels in insulators, which are less surely assigned, HSE06 gave a value for 7, and was 0.54 eV off on average (8% of the insulator's calculated gap), mostly too low. That missed our marks, but beat predicting no change between like cases. Against 36 measured valence offsets at insulators, HSE06 was 0.73 eV off on average (36% of their size), mostly too low. That missed our marks, but beat predicting no change between like cases. HSE06's isotropic hyperfine couplings were a median of 22% from 9 measured ones. That missed our marks, but beat predicting no change between like cases. A 4×4 k-mesh moved r²SCAN's formation energies of seven defects by up to 0.03 eV (about 1%) in a stack on Si that is 12 Å wide, and a Si vacancy's by 0.18 eV (about 5%) in one of 11 Å. The search for forms had one round unless the method says two, and it can miss a lower one, above all in a glass. After one round, a harder search put some charge over 0.1 eV lower in r²SCAN in 18 of 70 random defects, by 0.55 eV on average (19% of those formation energies) and up to 1.3. After two, a third round did so in 8 of 50 others, by 0.47 eV on average (23% of those formation energies) and up to 1.0. A state with fewer than two unpaired electrons had our DFT code's light search for lower electronic states, and its standard one lowered none of 180 such states. In 139 defects, VASP's r²SCAN levels on the same structures differed by 0.02 eV on average (0.8% of the first layer's HSE06 gap).", "notes": ["The clean stack has this site as it stands, so the formation energies are only those of charging or reshaping it.", "None of the other charges that were tried gave HSE06 a deep level in that range. This cell can't show a shallow level.", "The defect may have further levels in its own layer's wider gap, since a charge whose orbital lies in the bands of amorphous In₃GaZn₂O₈ can't be kept on it here.", "In HSE06 the valence band of amorphous Al₂O₃ reaches into the gap of amorphous In₃GaZn₂O₈, to 0.09 eV, so a level or a Fermi level under that lies in that band."], "conventions": "Edges, levels and orbitals count from each functional's own valence edge of amorphous In₃GaZn₂O₈, where that layer comes nearest to the defect. A formation energy has the Fermi level there. Atoms keep their numbers in the clean stack. The near atoms' places count from the defect's centre, with z across the layers. Each is at its periodic image nearest that, so a bond may cross the cell's edge. An IAO charge is an atom's charge in our DFT code's intrinsic atomic orbitals.", "the_site_in_the_clean_stack_in_HSE06": {"atoms": [{"atom": "Al146", "bonds_angstrom": ["O 1.786", "O 1.803", "O 1.815", "O 1.818"], "bond_angles_degrees": [90.8, 96.6, 102.5, 106.1, 110.7, 147.9], "iao_charge": 1.36}]}, "band_edges_eV": {"HSE06": {"amorphous In₃GaZn₂O₈": {"valence": 0.0, "conduction": 2.26}, "amorphous Al₂O₃": {"valence": 0.09, "conduction": 5.53}}, "HISS": {"amorphous In₃GaZn₂O₈": {"valence": 0.0, "conduction": 3.19}, "amorphous Al₂O₃": {"valence": 0.0, "conduction": 6.51}}, "TASK": {"amorphous In₃GaZn₂O₈": {"valence": 0.0, "conduction": 2.07}, "amorphous Al₂O₃": {"valence": -0.03, "conduction": 6.09}}, "r²SCAN": {"amorphous In₃GaZn₂O₈": {"valence": 0.0, "conduction": 1.18}, "amorphous Al₂O₃": {"valence": 0.07, "conduction": 4.45}}}, "lowest held charges as the Fermi level rises through the gap of amorphous In₃GaZn₂O₈": {"HSE06": ["0"], "HISS": ["0"], "TASK": ["0"], "r²SCAN": ["0"]}, "charge_states": [{"charge": "0", "formation_energy_eV": {"HSE06": 0.0, "HISS": 0.0, "r²SCAN": 0.0}, "in_HSE06": {"net_spin_moment_mu_B": 0, "atoms": [{"atom": "Al146", "bonds_angstrom": {"O115": 1.786, "O225": 1.803, "O133": 1.815, "O113": 1.818}, "bond_angles_degrees": [90.8, 96.6, 102.4, 106.0, 110.7, 147.9], "iao_charge": 1.36, "iao_charge_in_the_clean_stack": 1.36}], "largest_move_of_a_host_atom_angstrom": {"within 5 Å": 0.01, "beyond": 0.01}, "included_correction_for_periodic_images_eV": 0.0, "near_atoms_angstrom": {"Al146": [0.0, 0.0, 0.0], "O115": [-1.69, -0.49, 0.32], "O225": [-0.34, 0.97, -1.48], "O133": [1.53, 0.76, 0.63], "O113": [0.43, -1.71, -0.44], "O213": [0.38, 0.15, 2.96], "Ga7": [0.15, 0.0, -3.0], "Al169": [1.98, -1.87, -1.35], "Al182": [-0.79, -3.0, -0.34], "O122": [-1.92, 2.45, 0.49], "In14": [-2.64, -0.46, -1.7], "Al186": [2.07, 0.67, 2.36], "O119": [1.85, -0.57, -2.56], "O84": [-1.08, -1.38, -2.8], "In25": [-0.61, 3.12, -1.09], "Al168": [3.06, 1.56, -0.04], "Al157": [-3.23, -0.69, 1.19]}}, "change of HSE06's formation energy in a cell of twice the area, eV": 0.0}], "charges_tried_and_not_held": {"HSE06": {"−1": "an electron lay in the stack's own empty states, wholly or in part"}, "r²SCAN": {"−1": "an electron lay in the stack's own empty states, wholly or in part"}}, "run_times": ["r²SCAN relaxation in our DFT code (270 atoms): 64 s on 16 vCPUs (AMD EPYC).", "search of the defect's forms with the learned potential PET-MAD, 2 runs (270 atoms): 118 to 169 s each on 16 vCPUs (AMD EPYC).", "r²SCAN single point with a search for lower states in our DFT code (270 atoms): 129 s on 16 vCPUs (AMD EPYC).", "r²SCAN rough single points on the proposed forms in our DFT code, 2 runs (270 atoms): 43 to 157 s each on 16 vCPUs (AMD EPYC 9755, Intel Xeon 6975P-C).", "r²SCAN relaxation in our DFT code, 5 runs (270 atoms): 12 to 22 s each on one H100.", "relaxations with a learned potential, and not DFT, 2 runs (270 atoms): 8 to 15 s each on one shared H100.", "r²SCAN single point with a search for lower states in our DFT code (270 atoms): 14 s on one H100.", "HSE06 relaxation in our DFT code, 2 runs (270 to 540 atoms): 25 to 32 s each on one H200.", "HSE06 single point with a search for lower states in our DFT code (270 atoms): 598 s on 32 vCPUs (AMD EPYC).", "HSE06 relaxation in our DFT code, 3 runs (270 to 540 atoms): 16 to 37 s each on one H100.", "HSE06 single point with a search for lower states in our DFT code (270 atoms): 37 s on one H100.", "HISS single point with a search for lower states in our DFT code (270 atoms): 52 s on one H100.", "HISS single point with a search for lower states in our DFT code (270 atoms): 909 s on 32 vCPUs (Intel Xeon).", "TASK single point with a search for lower states in our DFT code (270 atoms): 13 s on one H100.", "TASK single point with a search for lower states in our DFT code (270 atoms): 136 s on 16 vCPUs (AMD EPYC)."]}